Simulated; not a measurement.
{"formula": "TlClO3", "space_group": "R3m", "property": "band gap under pressure", "method": {"name": "r²SCAN, from cells of slightly less and more volume with the shape and atoms relaxed, at 0 K", "program": "dft", "known_error": "In our tests of r²SCAN on nine mostly stiff crystals without moments, the gap's dE/d ln V was on average 1.0 eV from the measured one and its dE/dP 7 meV per GPa, though a soft crystal's error per GPa can be many times that."}, "notes": ["The slopes leave out spin–orbit coupling, which can change them.", "The remaining notes are on the crystal's structure and ground state.", "The gap in r²SCAN is typically 20 to 30% too narrow, by our tests.", "With spin–orbit coupling a gap in r²SCAN is usually too narrow, so it needn't be nearer the real one than the gap without."], "caution": "Some of these results are doubtful; see the notes after them.", "values": {"gap_slope_with_pressure_meV_per_GPa": 68.5, "gap_slope_with_log_volume_eV": -1.5, "least_direct_gap_slope_with_log_volume_eV": 0.34, "hydrostatic_bulk_modulus_GPa": 22.0}, "structure": {"cell": {"a": 6.049, "c": 8.096}, "sites": [["Tl", "3a", 0, 0, 0], ["Cl", "3a", 0, 0, 0.4765], ["O", "9b", 0.1321, 0.8679, 0.4059]], "relaxed_in": "r²SCAN", "starting_structure": "a calculated one from the Materials Project"}, "ground_state": {"method": "r²SCAN", "program": "dft", "energy_above_hull_meV_per_atom": 174, "band_gap_eV": 4.86, "band_gap_with_spin_orbit_eV": 4.59, "magnetic_order": "none"}, "notes_on_the_results": {"notes": ["With 2% less and more volume (steps of 0.02 in ln V), and the shape and atoms relaxed, the pressure changes by +0.48 and −0.40 GPa, which is a bulk modulus of 22.0 GPa. Each 1% of volume changes a by 0.13% and c by 0.74%.", "The r²SCAN gap changes by +29 meV when squeezed and by −31 meV when stretched, so dE/d ln V is −1.50 eV and dE/dP is 68.5 meV per GPa.", "The least direct gap changes by −8 meV when squeezed and by +6 meV when stretched, so its dE/d ln V is 0.34 eV and its dE/dP is −15.6 meV per GPa.", "A slope of under 1 eV in the volume is within the method's error, so even its sign is unsure."]}, "run_times": {"this_property": ["r²SCAN relaxation in a fixed cell, 5 runs (5 atoms, 500 k-points): from 9 s (1 step) to 15 s (4 steps) on 4 vCPUs (AMD EPYC), summing to 62 s.", "r²SCAN single point with band energies, 3 runs (5 atoms, 108 k-points): from 5 s (bands at 38 k-points) to 6 s (bands at 46 k-points) on 4 vCPUs (AMD EPYC), summing to 17 s.", "Together these used 5.3 vCPU-minutes."]}}